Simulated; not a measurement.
{"film": "Mo", "face": "Mo(110)", "precursor": "MoO2(acac)2", "co_reactants": ["B2H6"], "abbreviations": {"Hacac": "acetylacetone (enol), C5H8O2", "acac": "acetylacetonate, C5H7O2"}, "about": "A calculated cycle of thermal atomic layer deposition (ALD), in growth on one face of the film itself, so it says nothing of nucleation on another material. Its values are calculated, and use a measurement only where they say so. The precursor and the process may never have been tried, and volatility wasn't calculated. * marks an adsorbed species, (g) a gas and (s) a solid. Formulas show which atoms are joined, and no multiple bonds.", "caveat": "In rev-vdW-DF2's tests of this slab with Cl, CO and an adatom, a finer k-mesh than the energies' moved an energy of adsorption by up to 0.03 eV (1.5%), a wider cell (where the site was the same) by 0.02 eV (0.8%), and more held layers by 0.02 eV (0.9%), where the percentages are of those energies' mean size.", "series": ["Thermal ALD on Mo(110) with B2H6, in which the metal's precursor changes", "Thermal ALD on Mo(110) from MoO2(acac)2, in which the co-reactant changes", "Thermal ALD from MoO2(acac)2 and B2H6, in which the film or its face changes"], "conditions": "MoO2(acac)2 at 10 Pa for 2 s, then B2H6 at 100 Pa for 10 s, each followed by 5 s in vacuum. Single BH3 units are in equilibrium with larger molecules, which are taken to land as such units with no barrier.", "method": {"slab": "The slab was cut from the crystal at rev-vdW-DF2's lattice (a = 3.149 Å), and is 6.7 Å thick, with its lowest 50% of atoms held.", "dft": "Plane-wave PAW DFT in our DFT code. Each adsorbed fragment and each step was calculated alone on a slab about 11 to 14 Å wide. Learned potentials proposed poses and paths, and rev-vdW-DF2 gave the structures and the adsorbates' harmonic vibrations. r²SCAN+rVV10, optB88-vdW and RPBE are single points on those. optB88-vdW is close kin to rev-vdW-DF2, so their agreement shows little. RPBE has no dispersion, and can leave a molecule unbound on those structures, which acts as a false barrier to its landing, so its kinetics means little for bulky precursors.", "network": "The steps were listed by rule: the loss of each ligand, the scissions of small fragments, chosen transfers of H and of ligands, and the ways to volatile products. A step outside that list may be faster. A metal complex or silane that any of our cycles doses is taken only in the pose in which it lands, even where a step makes it on the face. Some have a form that is lower by 0.2 to about 2 eV, so such a step can be far too slow. A larger ligand breaks down only by the one or two routes that a rough search with the learned potential PET-MAD found easiest, and takes H in one order. That choice matters: for one Ru precursor, adding other cycles' carbon fragments cut the growth 7 to 600 times, and the precursor's own deposition thousands of times.", "rates": "Harmonic transition-state theory, on the adsorbates' own modes less a saddle's lowest, with those under 50 cm⁻¹ raised to that, and ideal gases with their full entropy. There's no tunnelling, and equivalent paths count once. Diffusion and a molecule's landing in its adsorbed state are assumed to have no barrier. An atom joins or leaves a solid, with no barrier, as a bare adatom. On a flat face a lone one usually lies well above the solid, so the last ligand may leave more easily at a real step or island. A metal atom can also do so with one of the face's O, as at a kink, and in a further run with one halogen. Either can give etching, which may or may not be real. Where DFT's layers of a compound film's own elements, or of Al or Zn, gather into islands, atoms also pass straight between those and the solids, which can speed etching as well as growth, though a step's values are a lone adatom's. Other atoms first have to leave theirs.", "simulation": "Our own mean-field rate equations, with 15 sites a nm² and nothing fitted to measurements, ran from the clean face for up to 100 cycles. Residues can go on building up for thousands, so even a growth that isn't marked as still changing may later fall, or stop. By-products never return, one with a metal, Si or B but no C or H leaves no faster than its vapour pressure in that functional allows (where it isn't also a reactant, and the calculated solids and 100 Pa of O2 can make it up; RPBE's is often many powers of ten above the others', and can give false etching), and the face keeps its structure. In a cycle, residues stay on top and block the face, and a solid that their chemical potentials favour is only noted. The precursor was also run by itself, on the steps that all its cycles on this face share, and once more with its metal's carbides, nitrides, oxides and phosphides free to grow and one atomic layer of the film within reach. Any carbon of its own can also become graphite, with no barrier, in a third such run, and in no other. In those three its own O, and its N except on a nitride, are crowded as its other fragments are. No other solid has a surface of its own, so the model can miss the growth of an oxide that ends a real window. The cycles ended sooner only where they repeated exactly, or were very slow to integrate. Any others are marked as still changing if their deposit varied by over 5% plus 0.005 atoms a nm² in the last 30, unless they swing. A swing's mean can depend on the time steps. Si or B that nothing takes up stays adsorbed, so its dose limits itself by assumption. Bare foreign adatoms that are under 1e-20 a site name no solid, unless the face also holds islands of them, or bare carbon chains.", "crowding": "A fragment's binding weakens as in DFT's layers of it, or of one with the same two or more atoms other than H, and steeply beyond the densest, which a small cell can make too sharp for a large ligand. Any other, and NH3, is raised by the layer's spreading pressure times its van der Waals footprint, and if it's volatile by at most its binding. Any attraction in DFT's layers is left out, unless single atoms gather into islands. A gas with a calculated vapour pressure counts as volatile above 1e-4 Pa, a sharp switch that can itself start or stop the growth. Only this cycle's own layers lend their curves, so another cycle on this face may crowd the same fragment differently. A molecule that may lie on top of the layer takes almost no room, so one that evaporates slowly can pile up past a layer. A metal complex's saddle is raised as its reactants are, and any other by the mean of its two sides. There are no hydrogen bonds between unlike species, so NH3 and H2O are hindered too much. In 5678 of our rev-vdW-DF2 calculations of a fragment or a saddle in a layer of another, made after this rule was chosen, the mean rise was 0.52 eV, and 0.80 eV by this rule, whose mean error was 0.50 eV (77% of the rises' mean size). 40% of those layers were of O, CO, Cl or F, and 75% on pure metals. A full layer can jam, since a step's products need their whole size in it, which can give a false lack of growth. Growth can be very sensitive to those sizes: making one residue 7% smaller cut one cycle's a hundredfold, and giving fragments that differ only in H their own sizes, in place of one, moved some onsets by over 200 K, in several functionals alike. The model also assumes that H crowds only H, that bare metal atoms crowd only each other, that a co-reactant's own O, N, halogen, Si, B, Al or Zn species crowd only each other (but for O beside a halide or oxide precursor), and that all the rest crowd each other. In DFT's layers those groups do crowd each other. The assumption stands in for a real layer's defects and for reactions on top of it, so the groups' amounts can add up to more than a real face holds. One further run has a single group. Where a layer was calculated in two cells, and its lone fragment binds more strongly in the wider one than in the narrower, that gain is left out, as is any smaller repulsion. B with one or two H or halogens and no layer of its own is assumed to be crowded as B is, since by its footprint a full layer of B could never leave."}, "checks_against_measurements": ["This model missed our pass mark against published processes (70% of each outcome right, and temperatures within 50 K, better than guessing their median and 75% in order). So did an earlier version, whose cases guided its changes. It ran at its own doses, on flat faces, and is fitted to no case, but wasn't built blind to any. Growth counted, self-limited or not, at any temperature that the paper tried, unless one foreign solid stayed favoured. The figures are rev-vdW-DF2's. Its new cases are too few for a pass. Of 6 processes that grew the metal, it grew it in 3, but all of those are just old cases with one more dose. In 6 that grew an oxide or a nitride, it grew no metal, but nothing else either. For 7 precursors, its temperatures of decomposition were a mean 219 K from the published ones (42% of the absolute temperature; +162 K with its sign), or 120 K (23%; +40 K) if their carbon can become graphite, against 85 K for guessing their median. Many of the published ones are only upper bounds, and one is disputed. On the old cases, which are no test of the changes, it grew the metal in 19 of the 24 that did (RPBE in 4, and rev-vdW-DF2 in 2 if every adsorbate crowds every other), and wrongly in 3 of the 11 that didn't. It was off by 78 K (16%; +58 K) in 18 lowest reported temperatures of growth, against 47 K for guessing, and by 267 K (50%; +255 K) in 8 of decomposition, or 126 K (24%; +37 K) with graphite, against 86 K. Temperatures outside 50 to 650 °C count as those ends, and without graphite 9 of the 15 precursors didn't decompose below 650 °C. Most of the processes that grew the metal burn the ligands of Ru, Rh or Ir, and none confirms the model's growth from a chloride, or of a silicide or an aluminide.", "Every one was too far uphill in every method, so the methods' spread doesn't show this error. VASP repeated three of them in all but RPBE, and was a further 0.05 to 0.36 eV uphill (2% to 13% of the error). In rev-vdW-DF2, 93 differences between them of over 0.3 eV (5.1 on average) were 15% off, and 95% had the right sign. So rev-vdW-DF2 missed our pass mark (0.5 eV and 15%). For 3 that burn two precursors' ligands, the mean absolute error was 5.53 eV (8.9% of the mean size) in rev-vdW-DF2, 4.46 (7.1%) in r²SCAN+rVV10, 5.67 (9.1%) in optB88-vdW and 4.88 (7.8%) in RPBE. So rev-vdW-DF2 missed our pass mark (the same).", "Against 15 barriers of small molecules on Ru, Rh, Ir and NiAl, derived from measurements (three are those of functionals that match molecular beams, one of them RPBE), the mean absolute error was 0.41 eV (46% of the mean size) in rev-vdW-DF2, 0.50 (55%) in r²SCAN+rVV10, 0.35 (39%) in optB88-vdW and 0.16 (18%) in RPBE. On average rev-vdW-DF2 put the 7 from the gas 0.56 eV (77%) too low, the 5 splittings on the surface 0.29 eV (31%) too low and the 3 recombinations 0.28 eV (22%) too high. In rev-vdW-DF2, 29 differences between them of over 0.2 eV (0.87 on average) were 58% off, and 86% had the right sign. So rev-vdW-DF2 missed our pass mark (0.2 eV and 25%, with differences under 50% off and 85% right in sign). RPBE met it. Trends between faces are barely tested. No measured case had a halogen, a precursor or a large ligand, or was on Mo or a silicide.", "Against 9 binding energies of H, O and small molecules on Ru, Rh and Ir, derived from measurements, the mean absolute error was 0.33 eV (29% of the mean size) in rev-vdW-DF2, 0.49 (43%) in r²SCAN+rVV10, 0.33 (29%) in optB88-vdW and 0.29 (25%) in RPBE. In rev-vdW-DF2, all of them were too strong. RPBE's error is mostly that of NH₃ and two alkanes, which it binds too weakly or not at all. In rev-vdW-DF2, 7 differences between them of over 0.2 eV (0.61 on average) were 25% off, and 100% had the right sign. So rev-vdW-DF2 missed our pass mark (0.2 eV and 25%, with differences under 50% off and 85% right in sign). Trends between faces are barely tested. No measured case had a halogen, a precursor or a large ligand, or was on Mo or a compound."], "this_network": {"fragments": 108, "steps": {"with a saddle": 190, "with no saddle on their lowest proposed path": 1, "with an estimated top": 8}, "layers": 13}, "how_steps_are_given": "Each functional's list is the reaction energy and the barrier (electronic, in eV), and log10 of the rate constant per second at 200, 300 and 400 °C. All are for the bare face, and count from reactants that lie apart, so crowding changes them. A rate is the constant times each reactant's coverage, and a landing's is for one site at its dose's pressure. The bonds and the prefactor are rev-vdW-DF2's, and the prefactor goes with the electronic barrier at 300 °C. The lists of fastest steps rank only scissions, chosen transfers and desorption, and not additions or most other reverse steps, which may be faster.", "cycle": {"simulation": "rev-vdW-DF2's at 400 °C", "outcome": "no growth of Mo, with solid B favoured", "route": "A closed route for one unit of film, which doesn't run at any useful rate. It's pieced together from the commonest steps in any of that simulation's cycles, with a preference for taking up a co-reactant and for ordinary by-products.", "net": {"reaction": "MoO2(acac)2(g) + 7/4 BH3(g) → Mo(s) + 7/4 BH2OC(CH3)(CHC(CH3)(O))(g) + 5/4 CO2(g) + 7/4 H2(g)", "electronic energy, and free energy at 200, 300 and 400 °C with each gas at 1 bar, in eV": {"rev-vdW-DF2": [-2.84, -3.07, -3.31], "r²SCAN+rVV10": [-1.42, -2.69, -2.92, -3.16], "optB88-vdW": [-1.21, -2.48, -2.72, -2.95], "RPBE": [-1.61, -2.88, -3.12, -3.35]}, "by_other_methods": {"about": "Enthalpy at 298 K, partly from measurement. The gases and the solid's free atoms are in each method, in Gaussians, with rev-vdW-DF2's vibrations. The atoms condense by their elements' measured enthalpies of sublimation (CRC Handbook, 2000), and a compound forms from its elements in rev-vdW-DF2. It has no spin–orbit coupling, whose lowering of a heavy atom would put deposition further downhill. No rate or simulation uses it. Against the tabulated enthalpies of 12 reductions of gaseous halides and oxides by H₂, the mean absolute error was 0.46 eV (20% of the mean size) in ωB97M-V, 0.55 (23%) in ωB97M(2) and 0.35 (15%) in CCSD(T). So ωB97M-V missed our pass mark (0.5 eV and 15%). On the 26 reactions by which the slabs' methods were checked, the mean absolute error was 0.72 eV (21% of the mean size) in ωB97M-V, 0.85 (25%) in ωB97M(2) and 0.32 (9.4%) in CCSD(T). On the 3 that burn ligands, the mean absolute error was 1.68 eV (2.7% of the mean size) in ωB97M-V, 1.68 (2.7%) in ωB97M(2) and 0.32 (2.1%) in CCSD(T) (on the 1 that gave a value). No scored case had Rh or Ir.", "enthalpy_at_25_°C_eV": {"CCSD(T)": -2.39, "ωB97M-V": -3.05, "ωB97M(2)": -2.11}}}, "doses": [{"dose": "MoO2(acac)2", "sum": "MoO2(acac)2(g) + 7/4 B* + 7/4 H* → Mo(s) + 7/4 BH2OC(CH3)(CHC(CH3)(O))(g) + 5/4 CO2(g)", "steps": [{"step": "MoO2(acac)2(g) → MoO2(acac)2*", "rev-vdW-DF2": [-6.0, 0.0, 3.7, 3.6, 3.6], "r²SCAN+rVV10": [-6.67, 0.0, 3.7, 3.6, 3.6], "optB88-vdW": [-5.95, 0.0, 3.7, 3.6, 3.6], "RPBE": [-2.74, 0.0, 3.7, 3.6, 3.6]}, {"step": "MoO2(acac)2* → MoO2(CH3C(O)CC(CH3)O)(acac)* + H*", "times": "1/4", "rev-vdW-DF2": [7.8, 8.7, 9.3], "r²SCAN+rVV10": [-1.36, 0.68, 6.9, 7.9, 8.6], "optB88-vdW": [-0.97, 0.68, 6.9, 7.9, 8.7], "RPBE": [0.07, 0.7, 6.6, 7.7, 8.5], "bonds_at_the_saddle": "C–H 1.57 Å", "log10_prefactor": 13.9}, {"step": "MoO2(acac)2* → MoO2(acac)* + acac*", "times": "3/4", "rev-vdW-DF2": [0.04, 12.0, 12.1, 12.2], "r²SCAN+rVV10": [-1.7, 0.09, 11.5, 11.7, 11.8], "optB88-vdW": [-1.32, 0.04, 12.1, 12.2, 12.3], "RPBE": [-0.49, 0.23, 10.1, 10.5, 10.8], "bonds_at_the_saddle": "Mo–O 2.63 Å", "log10_prefactor": 12.5}, {"step": "MoO2(CH3C(O)CC(CH3)O)(acac)* → MoO2(acac)* + CH3C(O)CC(CH3)O*", "times": "1/4", "rev-vdW-DF2": [-0.93, 0.7, 6.0, 7.3, 8.3], "r²SCAN+rVV10": [-0.88, 0.92, 3.7, 5.4, 6.6], "optB88-vdW": [-0.82, 0.63, 6.7, 7.9, 8.8], "RPBE": [-1.14, 0.24, 10.9, 11.4, 11.7], "bonds_at_the_saddle": "Mo–O 3.18 Å", "log10_prefactor": 13.5}, {"step": "MoO2(acac)* → MoO(acac)* + O*", "rev-vdW-DF2": [-0.91, 0.22, 10.4, 10.9, 11.3], "r²SCAN+rVV10": [-0.95, 0.3, 9.6, 10.2, 10.7], "optB88-vdW": [-1.0, 0.12, 11.5, 11.8, 12.0], "RPBE": [-1.32, 0.0, 13.0, 13.1, 13.1], "bonds_at_the_saddle": "Mo–O 2.63 Å", "log10_prefactor": 12.9}, {"step": "MoO(acac)* → MoO* + acac*", "rev-vdW-DF2": [0.57, 0.98, 2.5, 4.3, 5.6], "r²SCAN+rVV10": [0.58, 1.04, 1.8, 3.7, 5.1], "optB88-vdW": [0.51, 0.91, 3.1, 4.8, 6.0], "RPBE": [0.62, 1.09, 1.2, 3.3, 4.7], "bonds_at_the_saddle": "Mo–O 2.86 Å", "log10_prefactor": 12.9}, {"step": "CH3C(O)CC(CH3)O* → CH3CCC(CH3)O* + O*", "times": "1/4", "rev-vdW-DF2": [-1.7, 0.3, 9.8, 10.3, 10.7], "r²SCAN+rVV10": [-1.89, 0.22, 10.7, 11.1, 11.3], "optB88-vdW": [0.32, 9.7, 10.2, 10.6], "RPBE": [-1.64, 0.47, 8.0, 8.9, 9.4], "bonds_at_the_saddle": "C–O 1.88 Å", "log10_prefactor": 13.0}, {"step": "CH3CCC(CH3)O* → CH3CCCCH3* + O*", "times": "1/4", "rev-vdW-DF2": [-1.42, 0.23, 10.9, 11.2, 11.5], "r²SCAN+rVV10": [-1.5, 0.27, 10.5, 11.0, 11.3], "optB88-vdW": [-1.4, 0.22, 11.0, 11.3, 11.6], "RPBE": [-1.36, 0.24, 10.8, 11.2, 11.5], "bonds_at_the_saddle": "C–O 1.80 Å", "log10_prefactor": 13.3}, {"step": "CH3CCCCH3* → CH3CCCCH2* + H*", "times": "1/4", "rev-vdW-DF2": [-0.1, 0.6, 7.8, 8.7, 9.3], "r²SCAN+rVV10": [-0.15, 0.62, 7.5, 8.5, 9.1], "optB88-vdW": [-0.08, 0.67, 7.0, 8.0, 8.8], "RPBE": [-0.01, 0.68, 6.9, 8.0, 8.7], "bonds_at_the_saddle": "C–H 1.60 Å", "log10_prefactor": 13.9}, {"step": "CH3CCCCH2* → CH3CCCCH* + H*", "times": "1/4", "rev-vdW-DF2": [-0.72, 0.41, 9.8, 10.4, 10.7], "r²SCAN+rVV10": [-0.86, 0.34, 10.6, 11.0, 11.2], "optB88-vdW": [-0.63, 0.53, 8.5, 9.3, 9.8], "RPBE": [-0.56, 0.56, 8.2, 9.0, 9.6], "bonds_at_the_saddle": "C–H 1.46 Å", "log10_prefactor": 13.9}, {"step": "CH3CCCCH* → CH2CCCCH* + H*", "times": "1/4", "rev-vdW-DF2": [0.05, 0.62, 7.6, 8.5, 9.2], "r²SCAN+rVV10": [0.02, 0.64, 7.3, 8.3, 9.0], "optB88-vdW": [0.07, 0.69, 6.9, 7.9, 8.7], "RPBE": [0.15, 0.73, 6.5, 7.6, 8.4], "bonds_at_the_saddle": "C–H 1.58 Å", "log10_prefactor": 14.0}, {"step": "CH2CCCCH* → CHCCCCH* + H*", "times": "1/4", "rev-vdW-DF2": [-0.5, 0.52, 8.6, 9.3, 9.8], "r²SCAN+rVV10": [-0.64, 0.45, 9.3, 9.9, 10.3], "optB88-vdW": [-0.39, 0.67, 7.0, 8.0, 8.7], "RPBE": [-0.34, 0.69, 6.8, 7.8, 8.5], "bonds_at_the_saddle": "C–H 1.46 Å", "log10_prefactor": 13.8}, {"step": "CHCCCCH* → CHCCC* + CH*", "times": "1/4", "rev-vdW-DF2": [-0.7, 0.53, 8.0, 9.0, 9.6], "r²SCAN+rVV10": [-0.81, 0.53, 8.1, 9.0, 9.7], "optB88-vdW": [-0.76, 0.51, 8.2, 9.1, 9.7], "RPBE": [-0.75, 0.52, 8.1, 9.0, 9.7], "bonds_at_the_saddle": "C–C 1.97 Å", "log10_prefactor": 13.6}, {"step": "CHCCC* → CHC* + C2*", "times": "1/4", "rev-vdW-DF2": [-0.93, 0.56, 7.3, 8.3, 9.0], "r²SCAN+rVV10": [-1.02, 0.61, 6.8, 7.9, 8.7], "optB88-vdW": [-0.99, 0.56, 7.4, 8.4, 9.1], "RPBE": [-0.98, 0.57, 7.2, 8.2, 9.0], "bonds_at_the_saddle": "C–C 1.91 Å", "log10_prefactor": 13.3}, {"step": "CHC* → C2* + H*", "times": "1/4", "rev-vdW-DF2": [-0.15, 1.0, 3.8, 5.5, 6.6], "r²SCAN+rVV10": [-0.21, 1.02, 3.6, 5.3, 6.5], "optB88-vdW": [-0.14, 1.05, 3.3, 5.1, 6.3], "RPBE": [-0.1, 1.05, 3.3, 5.0, 6.3], "bonds_at_the_saddle": "C–H 1.39 Å", "log10_prefactor": 14.3}, {"step": "C2* → 2 C*", "times": "1/2", "rev-vdW-DF2": [0.13, 1.78, -5.2, -2.0, 0.3], "r²SCAN+rVV10": [0.1, 1.82, -5.6, -2.3, 0.1], "optB88-vdW": [0.21, 1.78, -5.1, -1.9, 0.4], "RPBE": [0.35, 1.74, -4.7, -1.5, 0.7], "bonds_at_the_saddle": "C–C 2.06 Å", "log10_prefactor": 13.7}, {"step": "MoO* → Mo(s) + O*, as at a kink, with no saddle by assumption", "reaction_energy_eV": {"rev-vdW-DF2": -1.58, "r²SCAN+rVV10": -1.63, "optB88-vdW": -1.51, "RPBE": -1.52}}, {"step": "CH* → C* + H*", "times": "1/4", "rev-vdW-DF2": [-0.01, 1.11, 2.3, 4.2, 5.5], "r²SCAN+rVV10": [-0.03, 1.18, 1.5, 3.5, 4.9], "optB88-vdW": [0.04, 1.17, 1.6, 3.6, 5.0], "RPBE": [0.16, 1.24, 0.9, 3.0, 4.5], "bonds_at_the_saddle": "C–H 1.53 Å", "log10_prefactor": 13.9}, {"step": "B* + H* → BH*", "times": "7/4", "rev-vdW-DF2": [0.02, 0.43, 8.7, 9.5, 10.0], "r²SCAN+rVV10": [0.08, 0.47, 8.3, 9.2, 9.8], "optB88-vdW": [0.0, 0.46, 8.4, 9.2, 9.8], "RPBE": [-0.01, 0.43, 8.7, 9.5, 10.0], "bonds_at_the_saddle": "B–H 1.79 Å", "log10_prefactor": 13.3}, {"step": "BH* + H* → BH2*", "times": "7/4", "rev-vdW-DF2": [-0.1, 0.31, 10.0, 10.6, 11.0], "r²SCAN+rVV10": [-0.04, 0.36, 9.4, 10.1, 10.6], "optB88-vdW": [-0.12, 0.3, 10.0, 10.6, 11.0], "RPBE": [-0.12, 0.26, 10.5, 11.0, 11.3], "bonds_at_the_saddle": "B–H 1.79 Å", "log10_prefactor": 13.3}, {"step": "acac* + BH2* → BH2OC(CH3)(CHC(CH3)(O))*", "times": "7/4", "rev-vdW-DF2": [0.39, 0.92, 2.7, 4.4, 5.6], "r²SCAN+rVV10": [0.44, 0.94, 2.5, 4.2, 5.4], "optB88-vdW": [0.48, 0.97, 2.1, 3.9, 5.2], "RPBE": [0.53, 1.06, 1.2, 3.1, 4.5], "bonds_at_the_saddle": "B–O 1.97 Å", "log10_prefactor": 12.5}, {"step": "BH2OC(CH3)(CHC(CH3)(O))* → BH2OC(CH3)(CHC(CH3)(O))(g)", "times": "7/4", "rev-vdW-DF2": [3.42, 3.42, -17.3, -10.8, -6.3], "r²SCAN+rVV10": [3.85, 3.85, -21.9, -14.6, -9.5], "optB88-vdW": [3.21, 3.21, -15.1, -9.0, -4.7], "RPBE": [1.35, 1.35, 4.7, 7.3, 9.2], "log10_prefactor": 19.2}, {"step": "C* + O* → CO*", "times": "5/4", "rev-vdW-DF2": [1.73, 2.56, -13.8, -9.0, -5.7], "r²SCAN+rVV10": [1.88, 2.79, -16.1, -11.0, -7.4], "optB88-vdW": [1.71, 2.54, -13.5, -8.8, -5.5], "RPBE": [1.4, 2.42, -12.3, -7.8, -4.7], "bonds_at_the_saddle": "C–O 1.88 Å", "log10_prefactor": 13.5}, {"step": "CO* + O* → CO2*", "times": "5/4", "rev-vdW-DF2": [1.47, 1.74, -5.9, -2.7, -0.4], "r²SCAN+rVV10": [1.56, 1.86, -7.2, -3.8, -1.3], "optB88-vdW": [1.51, 1.76, -6.1, -2.8, -0.5], "RPBE": [1.58, 1.77, -6.2, -2.9, -0.6], "bonds_at_the_saddle": "C–O 1.66 Å", "log10_prefactor": 12.6}, {"step": "CO2* → CO2(g)", "times": "5/4", "rev-vdW-DF2": [1.55, 1.55, 0.1, 3.0, 5.0], "r²SCAN+rVV10": [1.77, 1.77, -2.2, 1.0, 3.3], "optB88-vdW": [1.54, 1.54, 0.2, 3.1, 5.1], "RPBE": [0.58, 0.58, 10.5, 11.6, 12.3], "log10_prefactor": 16.7}]}, {"dose": "B2H6", "sum": "7/4 BH3(g) → 7/4 H2(g) + 7/4 B* + 7/4 H*", "steps": [{"step": "BH3(g) → BH3*", "times": "7/4", "rev-vdW-DF2": [-2.97, 0.0, 0.8, 2.4, 3.6], "r²SCAN+rVV10": [-3.18, 0.0, 0.1, 1.9, 3.2], "optB88-vdW": [-2.81, 0.0, 1.4, 2.9, 4.0], "RPBE": [-2.44, 0.0, 1.3, 2.9, 4.0]}, {"step": "BH3* → BH2* + H*", "times": "7/4", "rev-vdW-DF2": [-0.2, 0.4, 10.1, 10.7, 11.2], "r²SCAN+rVV10": [-0.29, 0.36, 10.5, 11.1, 11.5], "optB88-vdW": [-0.17, 0.42, 9.8, 10.5, 11.0], "RPBE": [0.35, 10.6, 11.1, 11.5], "bonds_at_the_saddle": "B–H 1.78 Å", "log10_prefactor": 14.2}, {"step": "BH2* → BH* + H*", "times": "7/4", "rev-vdW-DF2": [0.1, 0.41, 9.3, 10.0, 10.5], "r²SCAN+rVV10": [0.04, 0.4, 9.4, 10.1, 10.5], "optB88-vdW": [0.12, 0.42, 9.2, 9.9, 10.4], "RPBE": [0.12, 0.38, 9.6, 10.3, 10.7], "bonds_at_the_saddle": "B–H 1.79 Å", "log10_prefactor": 13.6}, {"step": "BH* → B* + H*", "times": "7/4", "rev-vdW-DF2": [-0.02, 0.42, 8.9, 9.6, 10.1], "r²SCAN+rVV10": [-0.08, 0.39, 9.2, 9.9, 10.3], "optB88-vdW": [0.0, 0.47, 8.4, 9.2, 9.7], "RPBE": [0.01, 0.44, 8.7, 9.4, 9.9], "bonds_at_the_saddle": "B–H 1.79 Å", "log10_prefactor": 13.3}, {"step": "2 H* → H2*, with no saddle by assumption", "times": "7/4", "note": "Many starts of H2* fell apart as they relaxed on the learned potential PET-MAD, so the simulation lets it split and rejoin with no saddle, beside any path that has one. DFT didn't test that.", "reaction_energy_eV": {"rev-vdW-DF2": 1.01, "r²SCAN+rVV10": 1.13, "optB88-vdW": 0.99, "RPBE": 0.95}}, {"step": "H2* → H2(g)", "times": "7/4", "rev-vdW-DF2": [0.4, 0.4, 10.5, 11.1, 11.6], "r²SCAN+rVV10": [0.49, 0.49, 9.5, 10.3, 10.9], "optB88-vdW": [0.35, 0.35, 11.0, 11.6, 11.9], "RPBE": [0.21, 0.21, 12.6, 12.8, 13.0], "log10_prefactor": 14.7}]}]}, "competing_reactions": {"fastest_steps_of_each_reactant_and_ligand": {"MoO2(acac)2*": [{"step": "MoO2(acac)2* → MoO2(acac)* + acac*", "values": "as above"}, {"step": "MoO2(acac)2* → MoO(acac)2* + O*", "rev-vdW-DF2": [10.6, 10.9, 11.2], "r²SCAN+rVV10": [-1.76, 0.24, 10.1, 10.5, 10.8], "optB88-vdW": [-1.47, 0.2, 10.5, 10.8, 11.1], "RPBE": [-0.64, 0.46, 7.7, 8.5, 9.1], "bonds_at_the_saddle": "Mo–O 2.32 Å", "log10_prefactor": 12.6}, {"step": "MoO2(acac)2* → MoO2(CH3C(O)CC(CH3)O)(acac)* + H*", "values": "as above"}, {"step": "MoO2(acac)2* → MoO2(acac)2(g)", "rev-vdW-DF2": [6.0, 6.0, -42.7, -31.5, -23.7], "r²SCAN+rVV10": [6.67, 6.67, -49.8, -37.4, -28.7], "optB88-vdW": [5.95, 5.95, -42.2, -31.1, -23.3], "RPBE": [2.74, 2.74, -8.0, -2.9, 0.7], "log10_prefactor": 21.3}], "BH3*": [{"step": "BH3* → BH2* + H*", "values": "as above"}, {"step": "BH3* → BH3(g)", "rev-vdW-DF2": [2.97, 2.97, -14.5, -9.0, -5.2], "r²SCAN+rVV10": [3.18, 3.18, -16.7, -10.9, -6.8], "optB88-vdW": [2.81, 2.81, -12.8, -7.6, -4.0], "RPBE": [2.44, 2.44, -8.8, -4.4, -1.3], "log10_prefactor": 17.1}], "acac*": [{"step": "acac* → CH3CCHC(CH3)O* + O*", "rev-vdW-DF2": [-1.75, 0.35, 10.2, 10.7, 11.1], "r²SCAN+rVV10": [-1.87, 0.32, 10.5, 11.0, 11.3], "optB88-vdW": [-1.69, 0.42, 9.4, 10.1, 10.6], "RPBE": [0.46, 9.0, 9.7, 10.2], "bonds_at_the_saddle": "C–O 1.85 Å", "log10_prefactor": 13.8}, {"step": "acac* → CH3C(O)CC(CH3)O* + H*", "rev-vdW-DF2": [-0.52, 0.48, 9.3, 10.0, 10.5], "r²SCAN+rVV10": [-0.54, 0.42, 10.0, 10.6, 11.0], "optB88-vdW": [-0.47, 0.6, 8.1, 9.0, 9.6], "RPBE": [-0.58, 0.58, 8.3, 9.2, 9.8], "bonds_at_the_saddle": "C–H 1.56 Å", "log10_prefactor": 14.3}, {"step": "acac* → CH3C(CH)O* + CH3CO*", "rev-vdW-DF2": [-0.4, 0.47, 8.3, 9.2, 9.8], "r²SCAN+rVV10": [-0.48, 0.45, 8.5, 9.3, 9.8], "optB88-vdW": [-0.31, 0.49, 8.1, 9.0, 9.6], "RPBE": [-0.47, 0.41, 8.9, 9.7, 10.2], "bonds_at_the_saddle": "C–C 1.96 Å", "log10_prefactor": 13.3}]}, "the_precursor_alone": {"about": "One dose and purge of the precursor on the clean face at 400 °C, in rev-vdW-DF2's simulation.", "gases_given_off_less_taken_up_per_nm2": {"H2(g)": 6.5, "MoO2(acac)2(g)": -0.93, "CO(g)": 0.32}, "left_on_each_nm2": {"O*": 5.2, "C2*": 4.1, "C*": 0.69}, "one_of_its_routes": "MoO2(acac)2(g) → Mo(s) + 7 H2(g) + 5 C2* + 6 O*", "steps": [{"step": "MoO2(acac)2(g) → MoO2(acac)2*", "values": "as above"}, {"step": "MoO2(acac)2* → MoO2(acac)* + acac*", "values": "as above"}, {"step": "MoO2(acac)* → MoO(acac)* + O*", "values": "as above"}, {"step": "MoO(acac)* → MoO* + acac*", "values": "as above"}, {"step": "acac* → CH3C(O)CC(CH3)O* + H*", "times": "2", "values": "as above"}, {"step": "CH3C(O)CC(CH3)O* → CH3CCC(CH3)O* + O*", "times": "2", "values": "as above"}, {"step": "CH3CCC(CH3)O* → CH3CCCCH3* + O*", "times": "2", "values": "as above"}, {"step": "CH3CCCCH3* → CH3CCCCH2* + H*", "times": "2", "values": "as above"}, {"step": "CH3CCCCH2* → CH3CCCCH* + H*", "times": "2", "values": "as above"}, {"step": "CH3CCCCH* → CH2CCCCH* + H*", "times": "2", "values": "as above"}, {"step": "CH2CCCCH* → CHCCCCH* + H*", "times": "2", "values": "as above"}, {"step": "CHCCCCH* → CHCCC* + CH*", "times": "2", "values": "as above"}, {"step": "CHCCC* → CHC* + C2*", "times": "2", "values": "as above"}, {"step": "CHC* → C2* + H*", "times": "2", "values": "as above"}, {"step": "MoO* → Mo(s) + O*, as at a kink, with no saddle by assumption", "values": "as above"}, {"step": "CH* → C* + H*", "times": "2", "values": "as above"}, {"step": "2 C* → C2*", "rev-vdW-DF2": [-0.13, 1.65, -4.3, -1.3, 0.9], "r²SCAN+rVV10": [-0.1, 1.72, -5.0, -1.9, 0.4], "optB88-vdW": [-0.21, -3.5, -0.6, 1.4], "RPBE": [-0.35, 1.39, -1.5, 1.1, 2.8], "bonds_at_the_saddle": "C–C 2.06 Å", "log10_prefactor": 13.2}, {"step": "2 H* → H2*, with no saddle by assumption", "times": "7", "values": "as above"}, {"step": "H2* → H2(g)", "times": "7", "values": "as above"}]}, "by_thermodynamics": {"about": "Each reactant's most favourable overall reaction by itself or with the film, whatever its rate, among the calculated solids and this network's gases, by rev-vdW-DF2's free energy at 300 °C.", "MoO2(acac)2": {"reaction": "22 Mo(s) + MoO2(acac)2(g) → 10 Mo2C(s) + 3 MoO2(s) + 7 H2(g)", "electronic energy, and free energy at 200, 300 and 400 °C with each gas at 1 bar, in eV": {"rev-vdW-DF2": [-9.83, -14.19, -14.71, -15.26], "r²SCAN+rVV10": [-9.15, -13.51, -14.02, -14.58], "optB88-vdW": [-9.86, -14.22, -14.74, -15.29], "RPBE": [-4.79, -9.15, -9.66, -10.22]}, "agreement": "The functionals agree on the sign at 300 °C, where they differ by up to 5.08 eV, or 38% of its mean size."}, "B2H6": {"reaction": "2 Mo(s) + B2H6(g) → 2 MoB(s) + 3 H2(g)", "electronic energy, and free energy at 200, 300 and 400 °C with each gas at 1 bar, in eV": {"rev-vdW-DF2": [-2.15, -3.48, -3.68, -3.89], "r²SCAN+rVV10": [-2.09, -3.41, -3.61, -3.82], "optB88-vdW": [-1.77, -3.1, -3.3, -3.51], "RPBE": [-1.76, -3.09, -3.29, -3.5]}, "agreement": "The functionals agree on the sign at 300 °C, where they differ by up to 0.39 eV, or 11% of its mean size."}}, "decomposition_in_the_gas": {"method": "Single points in Gaussian bases in our DFT code, on PBE0-D3(BJ) structures, for the single steps that a search with the learned potential OrbMol-v2 found likeliest. Saddles have transition-state theory's rates, and bonds that break without one a ceiling, from rejoining at every collision. The rates are for 10 Pa of the vapour in 100 Pa of N2, and are forward ones alone, so less is lost where the products rejoin. Surfaces, chains and routes of several steps aren't counted, and can be far faster. Against 5 measured rates of silanes' and aluminium alkyls' eliminations at high pressure, the rates were off by a mean factor of 18.1 in ωB97M-V, 19.8 in PBE0-D3(BJ) and 86.0 in r²SCAN-D4. As free-energy barriers, in ωB97M-V, 8 differences between them of over 0.2 eV (0.68 on average) were 29% off, and 100% had the right sign. So ωB97M-V missed our pass mark (tenfold, with differences under 50% off and 85% right in sign). No transition metal's rate was checked, nor the slowing at low pressure. These rates aren't in the simulation.", "MoO2(acac)2": {"fastest_at_400_°C": "MoO2(acac)2 → MoO2(CH3C(O)CHC(CH2)O) + Hacac", "log10 of the calculated channels' forward rate per second at 200, 300 and 400 °C": {"ωB97M-V": [-7.6, -4.1, -1.4], "PBE0-D3(BJ)": [-6.2, -2.9, -0.6], "r²SCAN-D4": [-5.9, -2.7, -0.4], "ωB97M(2)": [-8.1, -4.5, -2.0], "CCSD(T)": [-8.0, -4.4, -1.9]}}, "B2H6": {"fastest_at_400_°C": "BH3 → BH + H2", "doubts": ["These are the rates of the route through single BH3 alone, and neither the vapour's rate nor a ceiling on it: at 300 °C it's mostly oligomers, which may decompose far faster by themselves.", "The splitting of B2H6 isn't counted as decomposition. In ωB97M-V, under 0.1% of the formula units in 10 Pa are single BH3 at 100 °C, and 12.3% at 400 °C. The total lacks their reactions with each other, and the oligomers' own channels."], "log10 of the calculated channels' forward rate per second at 200, 300 and 400 °C": {"ωB97M-V": [-31.9, -23.5, -17.6], "PBE0-D3(BJ)": [-34.6, -25.7, -19.4], "r²SCAN-D4": [-33.9, -25.1, -19.0], "ωB97M(2)": [-32.9, -24.3, -18.2], "CCSD(T)": [-30.6, -22.4, -16.6]}}}}, "simulated_growth": {"about": "Simulated every 25 °C. Growth is the metal's atoms a nm² in the last cycle, and counts from 0.15. It's unlimited, as in chemical vapour deposition, if it's over 30 or if a dose of the precursor by itself still deposits over a quarter as much after 200 to 1,900 s of it, on the shared steps, which lack any traps or routes that this cycle's add. That deposit may then still be changing, by tenfold or more. What one reactant deposits otherwise is named at about that share, and etching is a net loss of the metal. Such rates assume an endless supply of gas. Self-limited growth needn't be saturated, since the cycle may clear the residues that stop a reactant by itself. A window is where growth is self-limited, the metal's share of the deposit is within 9 at.% of the film's, the precursor doesn't go on depositing with its residues, and no foreign solid is named. One is named only if it's favoured at the end of every dose (in unlimited growth, of the precursor's), among the elements and the incomplete set of compounds, nearly all binary, that were calculated. The face also has to hold over one atom a nm² of each of its foreign elements, even if only in whole ligands, so a solid may be favoured within a window too. Of several, the one that gains most for each of its atoms is named, though another may be more stable. All four functionals put every checked deposition from a halide, a carbonyl or RuO4 too far uphill, by about half of its enthalpy's mean size, so a lack of growth, or etching, may be false even where they agree.", "doubt": "The precursor's carbon has no sink in the model's main runs, so any that stays shuts the face, and limits the growth by assumption. A lack of deposition by the precursor alone, or a window's upper end, is therefore no sign that it's stable. In the other limit, if its carbon can also become graphite with no barrier, which may be too easy, the precursor alone first goes on depositing at 625 °C in rev-vdW-DF2. Only bare C atoms and chains become graphite, so any other fragments can jam the face, and delay that by over 100 K.", "rev-vdW-DF2": {"outcomes": {"50 °C": "no growth of Mo, with solid B2O3 favoured", "75 to 125 °C": "no growth of Mo, with solid B6O favoured", "150 to 650 °C": "no growth of Mo, with solid B favoured"}, "°C": [100, 150, 200, 250, 300, 350, 400], "Mo in a cycle": [0, 0, 0, 0, 0, 0, 0.0054], "Mo from the precursor alone, with no sink for its carbon": [0, 0, 0, 0, 0, 0, 0], "Mo from the precursor alone, if its residues can form solids, and its carbon graphite, with no barrier": [0, 0, 0.011, 0, 0, 0, 0], "still_changing_in_the_last_cycle": "450 °C", "C left in broken ligands by its first dose": [5.0, 6.1, 9.4, 9.3, 9.2, 9.0, 9.0], "at_400_°C_where_the_cycles_give_no_growth": {"left_on_each_nm2": {"B*": 24, "C2*": 4.7, "O*": 4.1, "C*": 0.74}, "most_limiting_step": "The face is still slowly filling with C, of which the doses remove less than they bring."}}, "r²SCAN+rVV10": {"outcomes": {"50 to 75 °C": "no growth of Mo, with solid B2O3 favoured", "100 to 150 °C": "no growth of Mo, with solid B6O favoured", "175 to 650 °C": "no growth of Mo, with solid B favoured"}, "°C": [100, 150, 200, 250, 300, 350, 400], "Mo in a cycle": [0, 0, 0, 0, 0, 0, 0], "Mo from the precursor alone, with no sink for its carbon": [0, 0, 0, 0, 0, 0, 0], "Mo from the precursor alone, if its residues can form solids, and its carbon graphite, with no barrier": [0, 0.014, 0.014, 0, 0, 0, 0], "still_changing_in_the_last_cycle": "500 °C", "C left in broken ligands by its first dose": [5.1, 5.8, 9.4, 9.3, 9.3, 9.1, 9.0], "at_400_°C_where_the_cycles_give_no_growth": {"left_on_each_nm2": {"B*": 24, "O*": 5.2, "C2*": 4.4, "C*": 0.31}, "most_limiting_step": "The face is still slowly filling with C, of which the doses remove less than they bring."}}, "optB88-vdW": {"outcomes": {"50 to 175 °C": "no growth of Mo, with solid B6O favoured", "200 to 650 °C": "no growth of Mo, with solid B favoured"}, "°C": [100, 150, 200, 250, 300, 350, 400], "Mo in a cycle": [0, 0, 0, 0, 0, 0, 0.0051], "Mo from the precursor alone, with no sink for its carbon": [0, 0, 0, 0, 0, 0, 0], "Mo from the precursor alone, if its residues can form solids, and its carbon graphite, with no barrier": [0, 0.0066, 0, 0, 0, 0], "still_changing_in_the_last_cycle": "450 °C", "C left in broken ligands by its first dose": [5.7, 9.7, 9.6, 9.3, 9.1, 8.8, 8.9], "at_400_°C_where_the_cycles_give_no_growth": {"left_on_each_nm2": {"B*": 24, "C2*": 4.5, "O*": 4.2, "C*": 0.9}, "most_limiting_step": "The face is still slowly filling with C, of which the doses remove less than they bring."}}, "RPBE": {"outcomes": {"50 to 100 °C": "no growth of Mo, with solid MoB2 favoured", "125 to 650 °C": "no growth of Mo, with solid B favoured"}, "°C": [100, 150, 200, 250, 300, 350, 400], "Mo in a cycle": [0, 0, 0, 0, 0, 0, 0], "Mo from the precursor alone, with no sink for its carbon": [0, 0, 0, 0, 0, 0, 0], "Mo from the precursor alone, if its residues can form solids, and its carbon graphite, with no barrier": [0, 0, 0, 0, 0, 0, 0], "still_changing_in_the_last_cycle": "525 to 550 °C", "C left in broken ligands by its first dose": [5.4, 7.1, 6.7, 5.6, 4.7, 4.5, 4.4], "at_400_°C_where_the_cycles_give_no_growth": {"left_on_each_nm2": {"B*": 24, "O*": 2.8, "C2*": 2.2, "C*": 0.42}, "most_limiting_step": "C2* + O* → CCO*, in the dose and purge of B2H6. Its barrier on the bare face is 2.70 eV. Made ten times faster both ways, it raises the growth a few cycles later from 0.0002 to 0.00049, the most of 1 tried that pile up no residue. Over the last 20 of 200 more cycles the mean growth is 0.00056 with that haste, and 0.0002 without."}}, "rev-vdW-DF2, if every adsorbate crowds every other": {"50 °C": "no growth of Mo, with solid C favoured", "75 to 450 °C": "no growth of Mo, with solid B2O3 favoured", "475 to 650 °C": "no growth of Mo, with solid MoB2 favoured"}}, "one_simulated_cycle": {"about": "Cycle 100 of rev-vdW-DF2's simulation at 400 °C, on each nm². Only the largest amounts are given.", "doses": [{"dose": "MoO2(acac)2", "gases_given_off_less_taken_up": {"H2(g)": 0.029, "CO(g)": 0.019, "BH3(g)": 0.0063, "MoO2(acac)2(g)": -0.0054}, "left_after_its_purge": {"B*": 24, "C2*": 4.7, "O*": 4.1, "C*": 0.73}}, {"dose": "B2H6", "gases_given_off_less_taken_up": {"CO(g)": 0.024, "H2(g)": 0.0096, "BH3(g)": -0.0064}, "left_after_its_purge": {"B*": 24, "C2*": 4.7, "O*": 4.1, "C*": 0.74}}], "atoms_still_piling_up_in_each_cycle": {"C": 0.011}}, "simulated_window_up_to_400_°C": {"rev-vdW-DF2": "none", "r²SCAN+rVV10": "none", "optB88-vdW": "none", "RPBE": "none", "agreement": "No functional has one.", "rev-vdW-DF2, if every adsorbate crowds every other": "none"}}